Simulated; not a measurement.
{"fragment": "I", "formula": "I", "face": "Co(0001)", "about": "Part of a network of reactions for the thermal atomic layer deposition of Co on itself. The slab was cut from the crystal at rev-vdW-DF2's lattice (a = 2.478, c = 4.003 Å), and is 6.0 Å thick, with its lowest 50% of atoms held. It's a magnet in rev-vdW-DF2, with up to 1.7 μB on an atom, and the learned potentials that proposed its structures take no spin. In rev-vdW-DF2's tests of this slab with Cl, CO and an adatom, a finer k-mesh than the energies' moved an energy of adsorption by up to 0.02 eV (1.2%), a wider cell (where the site was the same) by 0.01 eV (0.7%), and more held layers by 0.02 eV (0.9%), where the percentages are of those energies' mean size. r²SCAN+rVV10 makes the clean slab a stronger magnet than rev-vdW-DF2 does (1.80 μB an atom against 1.67), and can stand apart on it: counted from CH₄ and H₂, it puts a C atom 0.67 eV higher, against at most 0.13 on the pure metals without spin.", "method": "Plane-wave PAW DFT. rev-vdW-DF2 made the structures and vibrations, from starts that learned potentials proposed, and r²SCAN+rVV10, optB88-vdW and RPBE are single points on those structures. optB88-vdW is close kin to rev-vdW-DF2, so their agreement shows little, and RPBE has no dispersion, so it binds large fragments too weakly. A star marks what is adsorbed. Each fragment is alone in its cell on a clean face, where a film that grows is crowded and rough. Energies are electronic, with no zero-point energy unless they say so. The slab is Co64, with its lowest 32 atoms held, in a cell of 0.85 nm² by 22.5 Å, with a dipole correction. Its k-mesh is 2×2 shifted for structures and 3×3 shifted for energies, which are extrapolated from a Gaussian smearing of 0.2 eV. Each energy had a search for lower electronic states. rev-vdW-DF2's also tested for a magnet, and the other methods have spin only where it found one. Free molecules and solids were relaxed in rev-vdW-DF2 too, in cells and meshes of their own, and each method has one cutoff for them and the slab. Atoms count as bonded within 1.22 times the sum of their covalent radii plus 0.1 Å, and hollows of different stacking aren't told apart. Wavenumbers are with the slab held still, so by the reduced mass the stretch of a bond to one of its atoms is too low, by up to about half where that atom is much the lighter.", "search": "The learned potential PET-MAD relaxed 32 starts, which were made by docking it at random sites. Another learned potential relaxed 48 more starts. DFT relaxed 4 of the proposed structures.", "known_errors": ["Against 9 binding energies of H, O and small molecules on Ru, Rh and Ir, derived from measurements, the mean absolute error was 0.33 eV (29% of the mean size) in rev-vdW-DF2, 0.49 (43%) in r²SCAN+rVV10, 0.33 (29%) in optB88-vdW and 0.29 (25%) in RPBE. In rev-vdW-DF2, all of them were too strong. RPBE's error is mostly that of NH₃ and two alkanes, which it binds too weakly or not at all. In rev-vdW-DF2, 7 differences between them of over 0.2 eV (0.61 on average) were 25% off, and 100% had the right sign. So rev-vdW-DF2 missed our pass mark (0.2 eV and 25%, with differences under 50% off and 85% right in sign). Trends between faces are barely tested. No measured case had a halogen, a precursor or a large ligand, or was on Mo or a compound.", "A random 75 early fragments were searched again, about three times as hard and from another seed. In rev-vdW-DF2 that found a state over 0.1 eV lower (3% of a mean formation energy) in 6 of them, by at most 0.8 eV. The larger ones among them had had about 50 to 65 starts on PET-MAD, where later ones have 112."], "adsorption_energy_eV": {"reaction": "I(g) → I*", "unpaired_electrons_in_the_gas": 1, "rev-vdW-DF2": -3.25, "r²SCAN+rVV10": -3.42, "optB88-vdW": -3.2, "RPBE": -2.57, "range": "0.85 eV, 27% of their mean size (0.22 eV without RPBE)", "signs": "agree"}, "formation_energy_eV": {"reaction": "HI(g) → I* + 0.5 H2(g)", "rev-vdW-DF2": -2.13, "r²SCAN+rVV10": -2.33, "optB88-vdW": -2.12, "RPBE": -1.54, "range": "0.79 eV, 39% of their mean size (0.21 eV without RPBE)", "signs": "agree"}, "desorption": {"about": "Whole, by detailed balance with an ideal gas, assuming that every collision sticks with no barrier, on 15 sites a nm². It may react sooner. The adsorbate's atoms vibrate harmonically on a rigid slab, with imaginary modes and those under 50 cm⁻¹ raised to that, which understates the entropy of what is loosely bound.", "°C": [200, 300, 400], "rev-vdW-DF2_zero_point_change_on_adsorbing_eV": 0.01, "free_energy_of_adsorption_at_10_Pa_eV": {"rev-vdW-DF2": [-2.26, -2.06, -1.85], "r²SCAN+rVV10": [-2.43, -2.23, -2.02], "optB88-vdW": [-2.21, -2.0, -1.8], "RPBE": [-1.58, -1.38, -1.17]}, "log10_rate_constant_per_s": {"rev-vdW-DF2": [-20.3, -14.3, -10.1], "r²SCAN+rVV10": [-22.1, -15.8, -11.4], "optB88-vdW": [-19.7, -13.8, -9.7], "RPBE": [-13.0, -8.3, -5.0], "range": [9.1, 7.5, 6.4], "range_without_RPBE": [2.4, 2.0, 1.7]}}, "in_rev-vdW-DF2": {"bonded": "I to 3 Co", "bonds_to_the_slab_Å": {"I1–Co(s)": [2.62, 2.62, 2.62]}, "bader_charge_e": -0.23, "work_function_eV": {"clean": 5.21, "with_it": 4.91}, "d_band_centre_of_the_bonded_atoms_when_clean_eV": -1.39, "moment_of_the_cell_μB": {"clean": 106.89, "with_it": 106.66}, "largest_move_of_a_slab_atom_Å": 0.06, "wavenumbers_cm-1": "54 54 121", "structure_Å": "I1 0.00 0.00 2.20; Co(s) -1.28 -0.73 0.04; Co(s) 1.28 -0.74 0.04; Co(s) 0.00 1.47 0.04"}, "run_times": ["a search for a fragment's poses with the learned potential PET-MAD (65 atoms): 32 s on 16 vCPUs (AMD EPYC).", "relaxations with a learned potential, and not DFT (65 atoms): 3 s on one shared H100.", "rev-vdW-DF2 relaxation of a slab, 5 runs (64 to 65 atoms): 80 to 234 s each on 16 vCPUs (AMD EPYC, Intel Xeon).", "rev-vdW-DF2 single point on a slab, with a search for lower electronic states, 3 runs (64 to 65 atoms): 138 to 294 s each on 16 vCPUs (Intel Xeon).", "r²SCAN+rVV10 single point on a slab, with a search for lower electronic states, 2 runs (64 to 65 atoms): 241 to 507 s each on 16 vCPUs (AMD EPYC, Intel Xeon).", "optB88-vdW single point on a slab, with a search for lower electronic states, 2 runs (64 to 65 atoms): 180 to 277 s each on 16 vCPUs (AMD EPYC, Intel Xeon).", "RPBE single point on a slab, with a search for lower electronic states, 2 runs (64 to 65 atoms): 124 to 158 s each on 16 vCPUs (AMD EPYC).", "rev-vdW-DF2 force constants of an adsorbate by finite differences in the DFT code (65 atoms): 173 s on 16 vCPUs (AMD EPYC)."]}